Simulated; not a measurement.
{"formula": "YFeSn3", "space_group": "Cmmm", "property": "plasma frequency and Fermi velocity", "method": {"name": "r²SCAN", "program": "The DFT code and BoltzTraP2 26.3.1", "known_error": "In our tests on 28 metals, its plasma frequencies missed the measured ones by 13% in the median and were mostly too high, most of all in the magnets Fe and FeSn, at 1.7 and 2.6 times the measured."}, "notes": ["BoltzTraP2 interpolated the bands from 338 irreducible k-points. The sums over the Fermi surface are at 300 K, without spin–orbit coupling. The plasma frequency is Drude's, unscreened. All electrons are taken to have one mean free path λ, which isn't calculated. Correlations that make electrons heavier are left out.", "These are the figures of the magnetic order that is given, and can change much with that order.", "The remaining notes are on the crystal's structure and ground state.", "r²SCAN puts the magnetic metals Cr, Fe and Co too low in energy beside many of their compounds, so one that has been made can seem unstable, most of all where that element is among its competing phases. r²SCAN puts grey tin, the reference for Sn, about 0.1 eV per atom too far below white tin, the metal (against the real difference in Mehl et al., arXiv:2010.07168). So a metal's formation energy can be about 0.1 eV too high for each Sn atom, as our fit to measured intermetallics also finds, with a wide scatter. That changes its energy above the hull only where elemental Sn is a competing phase.", "r²SCAN can give a metal moments that are too large, or that the real one lacks, and can choose the wrong order."], "caution": "The crystal's structure or ground state is in some doubt; see the notes after the results.", "structure": {"cell": {"a": 4.497, "b": 24.075, "c": 4.453}, "sites": [["Y", "4i", 0, 0.1681, 0], ["Fe", "4j", 0, 0.3889, 0.5], ["Sn", "4i", 0, 0.4395, 0], ["Sn", "4j", 0, 0.061, 0.5], ["Sn", "4j", 0, 0.2863, 0.5]], "relaxed_in": "r²SCAN", "starting_structure": "a guess, made by putting other elements into a known structure and scaling its cell"}, "values": {"plasma_frequency_eV": 2.07, "rms_fermi_velocity_1e5_m_per_s": 2.92, "resistivity_times_mean_free_path_1e-16_ohm_m2": 36.0, "lowest_plasma_frequency_eV": 1.29, "highest_plasma_frequency_eV": 2.67, "resistivity_times_mean_free_path_along_best_axis_1e-16_ohm_m2": 21.6, "resistivity_times_mean_free_path_along_worst_axis_1e-16_ohm_m2": 79.1}, "ground_state": {"method": "r²SCAN", "program": "dft", "energy_above_hull_meV_per_atom": 169, "magnetic_order": "antiferromagnetic"}, "notes_on_the_results": {"notes": ["The plasma frequency is 2.67 eV along c, 2.01 along a and 1.29 along b, with a root mean square of 2.07. On their own k-mesh, these sums have 0.46 states per eV and atom at the Fermi level.", "The resistivity times λ is 21.6 × 10⁻¹⁶ Ω m² along c, 40.9 along a and 79.1 along b, with a harmonic mean of 36.0.", "The remaining notes are on the crystal's structure and ground state.", "In its magnetic order, a distortion shifts atoms by up to 0.02 Å, which is averaged out in the structure that is given."]}, "run_times": {"this_property": ["r²SCAN single point with band energies, 5 runs (20 atoms, 192 k-points, spin-polarised): from 79 s (bands at 52 k-points) to 5.1 min (bands at 320 k-points) on 16 vCPUs, summing to 16 min.", "BoltzTraP2, band interpolation and Boltzmann transport, 3 runs (20 atoms, 20 bands): from 4 s (52 irreducible k-points) to 6 s (338 irreducible k-points) on 4 vCPUs (AMD EPYC), summing to 15 s.", "Together these used 4.3 vCPU-hours."]}}